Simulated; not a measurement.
{"formula": "Sc3CuSe", "space_group": "Cmcm", "property": "magnetic moments under pressure", "method": {"name": "r²SCAN, from cells of slightly less and more volume with the shape and atoms relaxed, at 0 K", "program": "dft", "known_error": "In our tests of r²SCAN on three strongly magnetic metals, the net moment's fall with pressure was within 12% of the measured one in two of them, but three times too small in YFe₂, and in 29 crystals whose d ln m/d ln V was 1 or more, another meta-GGA found no magnetic order in half, and typically differed by a factor of two in the rest."}, "caution": "The crystal's structure or ground state is in some doubt; see the notes after the results.", "structure": {"cell": {"a": 3.624, "b": 11.936, "c": 9.633}, "sites": [["Sc", "4c", 0, 0.085, 0.25], ["Sc", "8f", 0, 0.3481, 0.0783], ["Cu", "4c", 0, 0.748, 0.25], ["Se", "4a", 0, 0, 0]], "relaxed_in": "r²SCAN", "starting_structure": "a calculated one from the Open Quantum Materials Database"}, "values": {"log_moment_slope_with_log_volume": 1.71, "hydrostatic_bulk_modulus_GPa": 77.1}, "ground_state": {"method": "r²SCAN", "program": "dft", "energy_above_hull_meV_per_atom": 87, "magnetic_order": "antiferromagnetic"}, "notes_on_the_results": {"notes": ["With 2% less and more volume (steps of 0.02 in ln V), and the shape and atoms relaxed, in the same magnetic order, the pressure changes by +1.61 and −1.48 GPa, which is a bulk modulus of 77.1 GPa. Each 1% of volume changes a by 0.30%, b by 0.44% and c by 0.26%.", "The integral of the spin density's size, which is 0.14 μB per atom, changes by −3.45% when squeezed and by +3.38% when stretched, so d ln m/d ln V is 1.71.", "The remaining notes are on the crystal's structure and ground state.", "Only some starts reach its moments, and DFT often gives such a metal moments that the real one lacks, so this one's may not be real."]}, "run_times": {"this_property": ["r²SCAN relaxation in a fixed cell, 8 runs (10 atoms, 432 k-points, spin-polarised): from 80 s (2 steps) to 3.7 min (4 steps) on 16 vCPUs (Intel Xeon), summing to 19 min."]}}